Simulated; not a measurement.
{"film": "amorphous InGaZnO₄ of low density (4.75 g/cm³)", "defect": "an oxygen vacancy", "method": "Plane-wave PAW DFT in VASP 6.6.1, with the potentials In_d, Ga_d_GW, Zn, O and H, at 450 eV, in a periodic amorphous cell of about 72 metal atoms, made self-consistent at the one k-point (¼, ¼, ¼). Each run begins with a rough one in PBEsol, which in a charged cell gives a BRMIX warning, as it starts from neutral atoms. Every run is a single point at a structure that r²SCAN relaxed in our DFT code, in a cell that a learned potential had quenched. A defect's structure is a minimum from a search about one site. It needn't be the lowest there, nor its charge the stable one. The cell has one defect for about 100 O, and a uniform background cancels any charge. Its O are matched to the perfect film's by the least movement, which also names any vacant site, and a distance from the defect is from the nearest of that site and its H. The O K edge is the absorption of X-rays by one O's 1s electron, in the dipole approximation, as the mean of three polarisations. The cell is made self-consistent, without spin, with a whole 1s electron or half of one taken from that O and from the cell, in the meta-GGA r²SCAN or LAK. With that density held, the empty levels are found at four special k-points. A line's energy is its level, plus the cost in total energy of the whole hole in the same functional, plus one constant for each method, which puts crystalline ZnO's highest peak at 537.6 eV, the median of seven published spectra, which span 1.1 eV. Lines are Gaussians, 1 eV wide at half height, and there are no vibrations or excitations of a second electron. Everything is for 528 to 548 eV. The edge is where the cross-section first reaches 0.25 Mb, the mean energy is weighted by it, and a peak is a maximum that stands out by 3% of the highest. An initial-state shift is the depth of r²SCAN's 1s level with no hole, less the mean in the perfect cell. For that, the levels of the half of the atoms that lie furthest from the defect are aligned with the perfect cell's. The O is the hydroxyl's, or at a vacancy the one within 4 Å whose level the vacancy changes most, up or down. It's compared with the O at the same site of the perfect film. A film's spectrum would be the mean over all its O. The initial-state shifts aren't corrected for the charged defect's periodic images or background. In, Ga and Zn count as bonded to O within 2.65, 2.35 and 2.5 Å, and to H within 2.45, 2.2 and 2.25, and H to O within 1.3.", "film's_making": "The film is modelled by 8 cubic, periodic and stoichiometric cells of 168 atoms, with no surface and no hydrogen of their own. A learned potential cooled each from a melt, at 10 K/ps from 1,900 to 700 K, in a swollen box that it then released, which left it less dense, with wider voids. r²SCAN relaxed the cells to zero pressure, though a cube keeps a shear stress of about 1 GPa, and aged them: it put a vacancy (neutral, and +2) or a proton at each O, or a hydride beside each metal atom, relaxed, undid that and relaxed again, and kept any form that was over 0.04 eV lower with no O–O or metal–metal bond. A wider search can still find lower ones. A sputtered or ALD film isn't made so, and its structure may differ.", "known_errors": "At three sites in r²SCAN with a whole hole, a 3×3×3 mesh in place of the four k-points changed the cross-section by 1% on average, and moved the edge and peaks by at most 0.1 eV, though a faint peak can come or go. No larger cell was tried, and no second code has repeated a spectrum.", "lab_check": "Six measured peaks of crystalline β-Ga₂O₃, In₂O₃ and Mg(OH)₂ were compared with our nearest ones. On the scale that we had fixed beforehand, from the highest peaks of ZnO and MgO, r²SCAN's with a whole hole were 1.0 eV off on average, or 30% of the peaks' spacing, which misses our bar of 15%. That matched different peaks of MgO, so after seeing the spectra we set the scale here on ZnO alone. On it the miss is 0.5 eV (15%) with a whole hole in either functional, which is no fresh test. Half a hole does as well on the oxides, but gives no separate first peak in the hydroxide. The heights weren't checked, and we found no measured spectrum of a film like these or of a defect.", "series": "O K edges: oxygen vacancies in amorphous InGaZnO₄ of low density (4.75 g/cm³)", "cell": {"name": "cell 6, site 102", "atoms_with_no_defect": "In24 Ga24 Zn24 O96", "side_Å": 13.84, "film's_density_g/cm³": 4.75}, "charge": "+2", "metals_about_the_vacant_site_in_the_perfect_film": "InGaZn", "atoms_within_4_Å_of_the_defect_or_described_below,_by_their_numbers_in_this_cell,_xyz_in_Å": "the vacant site: 0.00 0.00 0.00; Ga 40: 0.73 0.19 -1.96; O 80: 0.66 2.02 -1.21; O 122: 0.73 0.74 2.26; In 4: 0.57 2.30 0.88; Zn 54: 1.01 -1.21 1.99; O 139: 2.43 0.09 -0.91; O 154: 0.38 -1.64 -1.99; O 74: -1.24 0.54 -2.44; O 75: 1.56 -2.36 0.51; In 9: -1.46 2.46 -1.73; O 107: -0.66 -1.57 2.92; O 116: -1.18 3.18 0.27; Ga 34: 2.97 -1.63 -0.48; O 78: -1.84 -2.92 0.33; In 15: 0.06 -3.40 -0.73; In 12: -0.98 0.38 3.53; Zn 51: -2.30 -2.11 1.98; O 135: 2.59 2.44 1.25; O 73: 1.51 1.00 -3.47; O 134: -2.23 1.78 2.68", "about_this_form": ["A wider search in r²SCAN has since found a lower form at this site and charge."], "O": "atom 122", "is": "the most changed O within 4 Å", "neighbours_(and_how_many_O_each_metal_has)": "Zn at 1.98 Å (4 O), In at 2.10 Å (4 O), Zn at 2.11 Å (4 O), In at 2.17 Å (5 O)", "from_the_defect_Å": 2.49, "in_the_perfect_film": "Zn at 1.98 Å (4 O), Zn at 2.06 Å (5 O), In at 2.10 Å (5 O), In at 2.16 Å (5 O)", "moved_from_there_Å": 0.25, "initial-state_shift_in_r²SCAN_eV": 0.69, "of_which_the_change_from_the_perfect_film_eV": 0.88, "absorption_in_the_perfect_film": {"cross-section_in_Mb_at_every_0.5_eV_from_528_eV": {"r²SCAN, whole hole": "0.00 0.00 0.00 0.00 0.00 0.02 0.09 0.22 0.42 0.64 0.84 1.02 0.94 0.71 0.62 0.61 0.57 0.61 0.71 0.71 0.69 0.69 0.64 0.60 0.57 0.54 0.56 0.59 0.59 0.59 0.56 0.51 0.44 0.37 0.35 0.37 0.37 0.36 0.37 0.41 0.44", "r²SCAN, half a hole": "0.00 0.00 0.00 0.00 0.02 0.06 0.13 0.25 0.40 0.58 0.85 1.03 0.96 0.81 0.74 0.66 0.65 0.76 0.82 0.79 0.78 0.78 0.77 0.72 0.65 0.66 0.71 0.74 0.75 0.76 0.73 0.63 0.51 0.45 0.46 0.44 0.42 0.42 0.45 0.51 0.51", "LAK, whole hole": "0.00 0.00 0.00 0.00 0.01 0.04 0.12 0.26 0.45 0.66 0.86 0.95 0.83 0.67 0.65 0.61 0.56 0.61 0.68 0.67 0.64 0.63 0.57 0.54 0.51 0.51 0.56 0.57 0.57 0.58 0.56 0.50 0.42 0.36 0.36 0.38 0.37 0.36 0.38 0.43 0.44"}, "peaks_in_eV_(and_Mb)": {"r²SCAN, whole hole": "533.6 (1.03), 537.2 (0.72), 542.3 (0.59)", "r²SCAN, half a hole": "533.6 (1.03), 537.0 (0.82), 542.3 (0.76)", "LAK, whole hole": "533.4 (0.95), 537.1 (0.68), 542.3 (0.58)"}, "edge_eV": {"r²SCAN, whole hole": 531.6, "r²SCAN, half a hole": 531.49, "LAK, whole hole": 531.47}, "mean_energy_eV": {"r²SCAN, whole hole": 538.78, "r²SCAN, half a hole": 539.03, "LAK, whole hole": 538.76}}, "absorption_with_the_defect": {"cross-section_in_Mb_at_every_0.5_eV_from_528_eV": {"r²SCAN, whole hole": "0.00 0.00 0.00 0.00 0.01 0.06 0.16 0.22 0.36 0.60 0.89 1.11 1.18 0.99 0.73 0.67 0.65 0.61 0.58 0.58 0.63 0.66 0.68 0.60 0.45 0.39 0.37 0.37 0.40 0.42 0.45 0.47 0.46 0.43 0.37 0.36 0.38 0.39 0.39 0.39 0.41", "r²SCAN, half a hole": "0.00 0.00 0.00 0.00 0.01 0.07 0.17 0.27 0.39 0.55 0.76 1.00 1.19 1.17 0.99 0.88 0.82 0.76 0.73 0.72 0.71 0.78 0.83 0.73 0.59 0.51 0.48 0.48 0.50 0.51 0.53 0.56 0.54 0.46 0.42 0.44 0.43 0.42 0.42 0.43 0.48", "LAK, whole hole": "0.00 0.00 0.00 0.00 0.02 0.11 0.18 0.22 0.42 0.72 0.96 1.06 1.05 0.89 0.74 0.66 0.60 0.57 0.54 0.54 0.59 0.63 0.64 0.53 0.41 0.37 0.36 0.37 0.39 0.41 0.44 0.45 0.45 0.39 0.36 0.38 0.40 0.39 0.38 0.39 0.42"}, "peaks_in_eV_(and_Mb)": {"r²SCAN, whole hole": "533.9 (1.19), 538.9 (0.68), 543.5 (0.47)", "r²SCAN, half a hole": "534.2 (1.22), 538.9 (0.83), 543.6 (0.56)", "LAK, whole hole": "533.7 (1.07), 538.8 (0.65), 543.6 (0.45)"}, "edge_eV": {"r²SCAN, whole hole": 531.66, "r²SCAN, half a hole": 531.4, "LAK, whole hole": 531.6}, "mean_energy_eV": {"r²SCAN, whole hole": 538.43, "r²SCAN, half a hole": 538.59, "LAK, whole hole": 538.37}}, "change_from_the_perfect_film_eV": {"edge": {"r²SCAN, whole hole": 0.07, "r²SCAN, half a hole": -0.1, "LAK, whole hole": 0.13}, "mean energy": {"r²SCAN, whole hole": -0.35, "r²SCAN, half a hole": -0.44, "LAK, whole hole": -0.39}}, "run_times": ["r²SCAN ground state, with core levels and field gradients, in VASP, 2 runs (167 to 168 atoms): 752 to 1,453 s each on 16 vCPUs (Intel Xeon).", "r²SCAN single point with a core hole, and its absorption at that density, in VASP, 2 runs (167 to 168 atoms): 1,930 to 4,154 s each on 16 vCPUs (AMD EPYC).", "r²SCAN single point with half a core hole, and its absorption at that density, in VASP, 2 runs (167 to 168 atoms): 2,133 to 2,444 s each on 16 vCPUs (AMD EPYC).", "LAK single point with a core hole, and its absorption at that density, in VASP, 2 runs (167 to 168 atoms): 2,921 to 3,194 s each on 16 vCPUs (AMD EPYC).", "LAK ground state, with core levels and field gradients, in VASP, 2 runs (167 to 168 atoms): 772 to 980 s each on 16 vCPUs (AMD EPYC, Intel Xeon)."]}